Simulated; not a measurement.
{"formula": "SrBiO2Br", "space_group": "Cmcm", "property": "lattice thermal conductivity", "of": {"temperature_K": 300}, "method": {"name": "the phonons' Boltzmann equation with three-phonon, four-phonon and isotope scattering, and wave-like tunnelling between branches, on forces from r²SCAN", "program": "The DFT code, phono3py 4.13 and FourPhonon 1.3, with our own scripts for the force constants", "known_error": "In our test of r²SCAN near 300 K on 44 crystals that are bonded in three dimensions, it lay typically 13% above single crystals' measured values and 50% above polycrystals', and one in ten was off by a factor of 2."}, "notes": ["The conductivity is a mean over directions, for the perfect lattice as it is at 0 K, whether or not that survives to this temperature.", "The force constants were fitted to the forces in 128 randomly displaced supercells, with Born charges found by perturbation theory with r²SCAN.", "The strongest bonds set the cubic forces' share, which says little of a loosely held atom.", "The carriers' medians are weighted by the heat that each mode carries, and that of the free path needn't be the product of the other two. These medians follow whichever modes still carry the heat, so more scattering can raise them.", "The carriers' speed along a direction is only its part that way, and the figures that name no direction are of the mean.", "Branches are counted from the lowest at each wavevector.", "The phonons' mesh has 990 wavevectors, and a listed mode's share of the heat is that of all its equivalent wavevectors together. The modes nearest Γ also stand for the longer waves that the mesh misses, so their shares, and those of the lowest frequencies, depend on the mesh.", "Tunnelling between branches is in the conductivity, and is left out of the shares of the heat and of the medians.", "Wavevectors q are in the reciprocal axes of the conventional cell. After ≡ comes the shortest equivalent one.", "The vibrations are calculated without spin–orbit coupling, which can shift them with such heavy atoms.", "The remaining notes are on the crystal's structure and ground state.", "With spin–orbit coupling a gap in r²SCAN is usually too narrow, so it needn't be nearer the real one than the gap without."], "caution": "Some of these results are doubtful; see the notes after them.", "values": {"conductivity_W_per_m_K": 3.3, "conductivity_by_axis_W_per_m_K": {"a": 3.4, "b": 1.0, "c": 5.6}, "isotopically_pure_conductivity_W_per_m_K": 3.3, "conductivity_in_100_nm_grains_W_per_m_K": 2.7, "conductivity_by_axis_within_one_100_nm_grain_W_per_m_K": {"a": 2.8, "b": 0.73, "c": 4.6}, "frequency_below_which_heat_is_carried_in_100_nm_grains_cm-1": {"50%": 58, "90%": 359}, "percent_of_heat_by_the_lowest_three_branches_in_100_nm_grains": 54, "lattice_thermal_diffusivity_mm2_per_s": 1.9, "isochoric_heat_capacity_MJ_per_m3_K": 1.72, "heat_carriers": {"median_free_path_nm": 16, "median_speed_km_per_s": 1.9, "median_lifetime_ps": 9.1, "percent_of_heat_capacity_that_carries_half_the_heat": 3.9}, "heat_carriers_along_the_best_direction": {"median_speed_km_per_s": 1.8, "median_lifetime_ps": 8.6, "percent_of_heat_capacity_that_carries_half_the_heat": 3.1}, "heat_carriers_along_the_worst_direction": {"median_speed_km_per_s": 1.3, "median_lifetime_ps": 20, "percent_of_heat_capacity_that_carries_half_the_heat": 0.35}, "frequency_below_which_heat_is_carried_cm-1": {"50%": 51, "90%": 353}, "percent_of_heat_by_frequency_cm-1": {"0 to 50": 49, "50 to 100": 23, "100 to 150": 6, "150 to 200": 1, "200 to 250": 1, "250 to 300": 3, "300 to 350": 6, "350 to 400": 6, "over 400": 5}, "percent_of_heat_by_branch": {"1": 16, "2": 25, "3": 21, "4": 5, "5": 1, "6": 1, "7 to 30": 31}, "modes_that_carry_the_most_heat": [{"branch": 3, "at": "q = (0, 0, 1/11)", "equivalent_wavevectors": 2, "frequency_cm-1": 24, "speed_km_per_s": 4.3, "lifetime_ps": 50, "percent_of_heat": 2.0}, {"branch": 3, "at": "q = (1/9, 0, 1/11)", "equivalent_wavevectors": 4, "frequency_cm-1": 31, "speed_km_per_s": 3.6, "lifetime_ps": 30, "percent_of_heat": 1.6}, {"branch": 3, "at": "q = (1/9, 1/5, 1/11)", "equivalent_wavevectors": 8, "frequency_cm-1": 33, "speed_km_per_s": 3.4, "lifetime_ps": 19, "percent_of_heat": 1.5}, {"branch": 3, "at": "q = (0, 1/5, 1/11)", "equivalent_wavevectors": 4, "frequency_cm-1": 27, "speed_km_per_s": 3.9, "lifetime_ps": 25, "percent_of_heat": 1.4}, {"branch": 3, "at": "q = (1/9, 0, 0)", "equivalent_wavevectors": 2, "frequency_cm-1": 25, "speed_km_per_s": 3.8, "lifetime_ps": 30, "percent_of_heat": 1.1}, {"branch": 1, "at": "q = (1/9, 2/5, 1/11)", "equivalent_wavevectors": 8, "frequency_cm-1": 24, "speed_km_per_s": 1.7, "lifetime_ps": 62, "percent_of_heat": 1.0}, {"branch": 3, "at": "q = (0, 1/5, 0)", "equivalent_wavevectors": 2, "frequency_cm-1": 14, "speed_km_per_s": 2.6, "lifetime_ps": 73, "percent_of_heat": 1.0}, {"branch": 2, "at": "q = (1/9, 1/5, 1/11)", "equivalent_wavevectors": 8, "frequency_cm-1": 24, "speed_km_per_s": 2.4, "lifetime_ps": 23, "percent_of_heat": 0.9}], "heat_capacity_weighted_anharmonic_linewidth_percent_of_frequency": 2.3, "cubic_forces_at_classical_thermal_displacements_percent_of_harmonic": 16, "four_phonon_percent_of_heat_carrying_phonons_scattering": 13, "tunnelling_percent_of_conductivity": 4}, "structure": {"cell": {"a": 5.8, "b": 12.925, "c": 5.674}, "sites": [["Sr", "4c", 0, 0.1029, 0.25], ["Bi", "4c", 0, 0.4217, 0.25], ["O", "8e", 0.268, 0, 0], ["Br", "4c", 0, 0.7555, 0.25]], "relaxed_in": "r²SCAN", "starting_structure": "a measured one from the Crystallography Open Database"}, "ground_state": {"method": "r²SCAN", "program": "dft", "energy_above_hull_meV_per_atom": 0, "magnetic_order": "none"}, "notes_on_the_results": {"notes": ["The conductivity would be 18% higher without four-phonon scattering, and 1% lower in the relaxation-time approximation.", "Our own correction for the longest sound waves, which phono3py's mesh samples poorly, gives 6% of the conductivity.", "The grains' walls are taken to scatter every phonon. The conductivity in grains includes 0.13 W/(m K) of tunnelling, which was calculated again with the walls' scattering added to the modes' widths. The values by axis within one grain include tunnelling.", "Tunnelling isn't calculated again for the mean values without four-phonon scattering and with one isotope of each element, but is held at 0.13 W/(m K).", "By the fitted force constants, the lowest optical mode at Γ is 63 cm⁻¹, moving the atoms mostly along a, with 80% of its kinetic energy on Br and 11% on Bi; and the lowest mode of the waves that double the cell, at the zone-boundary point q = (1, 0, 0) ≡ (0, 1, 0), is 25 cm⁻¹, moving the atoms mostly along a, with 61% of its kinetic energy on Bi and 28% on Sr. Under 40 cm⁻¹ the fit can be off by tens of cm⁻¹, and can hide a weak instability. A mode can be low because its atoms are heavy, so these shares needn't show which atom is held most loosely.", "A separate calculation of its harmonic spectrum, by frozen waves, found no imaginary mode at its own wavevectors.", "The remaining notes are on the crystal's structure and ground state.", "Without spin–orbit coupling, a wide gap in r²SCAN of an oxide of Bi is typically within about 10% of the measured edge of absorption."]}, "run_times": {"this_property": ["Drawing of randomly displaced supercells: 1 s on 4 vCPUs (AMD EPYC).", "r²SCAN single point, 86 runs: from 11 s (30 atoms, 6 k-points) to 40 s (50 atoms, 4 k-points) on 4 vCPUs (AMD EPYC), summing to 31 min.", "r²SCAN single point, 46 runs: from 8 s (50 atoms, 6 k-points) to 19 s (50 atoms, 9 k-points) on 16 vCPUs (AMD EPYC), summing to 9.2 min.", "r²SCAN DFPT permittivity and Born charges with their ground state (10 atoms, 48 k-points, further k-points of its own for the field's response): 11 s on 16 vCPUs (AMD EPYC).", "phono3py and FourPhonon, phonon Boltzmann transport with three-phonon scattering and randomly sampled four-phonon processes, after a fit of force constants to given forces (10 atoms, 990 three-phonon q-points): 4.1 min on 16 vCPUs (AMD EPYC).", "Together these used 5.7 vCPU-hours."]}}